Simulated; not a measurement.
{"formula": "Zr6Co7Al16", "space_group": "Fm-3m", "property": "phonon spectrum", "method": {"name": "harmonic phonons by finite displacements in r²SCAN", "program": "The DFT code for the forces and phonopy 4.13 for the interpolation, with our own scripts for the force constants and sums", "known_error": "In our tests on crystals that r²SCAN makes magnetic metals, the highest optical frequency at Γ, without any longitudinal shift, was typically 4% from the measured one and at worst 19% (12 crystals), but it gave a stable ferromagnet (hcp Co) a large imaginary mode in two programs."}, "notes": ["The force constants are from frozen waves at 3 distinct wavevectors, on a superlattice that is at least 16 Å across.", "The electrons are smeared by 0.15 eV, which weakens any anomaly that comes from the Fermi surface.", "The sums over the modes are given whether or not the crystal survives to each temperature, and leave out anharmonicity, thermal expansion, the electrons' part and the spins' part.", "The forces are those of its calculated ferrimagnetic order at 0 K.", "The k-points can move a metal's low modes far: in our tests a denser mesh raised one by half in one metal, and made a large imaginary one real in another.", "The spectrum is that of this magnetic state, and weak moments that the real metal lacks could hide an instability.", "An instability that the Fermi surface causes between the calculated wavevectors could be missed, as could a weak one to a uniform strain.", "The Debye temperature is that of a Debye spectrum with the same mean frequency, and can lie far from the usual one, which rests on the sound waves.", "The dispersion's lines are in the reciprocal axes of the conventional cell, and run from Γ up to the wave that doubles the primitive cell. A point with * is interpolated, which is least sure for the lowest branches, and can make a real mode imaginary.", "The remaining notes are on the crystal's structure and ground state.", "r²SCAN puts the magnetic metals Cr, Fe and Co too low in energy beside many of their compounds, so one that has been made can seem unstable, most of all where that element is among its competing phases.", "r²SCAN can give a metal moments that are too large, or that the real one lacks, and can choose the wrong order."], "structure": {"cell": {"a": 12.005}, "sites": [["Zr", "24e", 0.3009, 0, 0], ["Co", "4a", 0, 0, 0], ["Co", "24d", 0, 0.25, 0.25], ["Al", "32f", 0.1184, 0.1184, 0.1184], ["Al", "32f", 0.3332, 0.3332, 0.3332]], "relaxed_in": "r²SCAN", "starting_structure": "a calculated one from the Materials Project"}, "values": {"has_imaginary_modes": false, "highest_frequency_cm-1": 402, "optical_frequencies_at_gamma_cm-1": [103, 103, 121, 121, 121, 130, 130, 130, 141, 141, 141, 152, 154, 154, 154, 156, 156, 156, 164, 164, 164, 181, 181, 181, 186, 186, 186, 206, 206, 206, 206, 206, 229, 229, 229, 236, 236, 236, 241, 241, 246, 255, 255, 255, 279, 282, 282, 282, 285, 285, 288, 288, 288, 291, 291, 291, 298, 298, 298, 302, 302, 302, 312, 315, 315, 315, 347, 347, 347, 350, 359, 359, 366, 366, 366, 376, 376, 380, 387, 387, 387, 400, 400, 400], "frequencies_at_zone_boundary_cm-1": {"L": [89, 89, 91, 91, 122, 127, 127, 129, 129, 129, 129, 131, 142, 143, 144, 147, 148, 148, 157, 157, 161, 161, 166, 166, 166, 170, 172, 176, 177, 188, 188, 196, 196, 214, 214, 221, 225, 225, 225, 244, 244, 246, 246, 246, 259, 259, 266, 266, 270, 276, 277, 280, 282, 287, 287, 294, 294, 295, 295, 298, 300, 300, 305, 305, 305, 307, 307, 310, 312, 351, 351, 352, 352, 358, 358, 365, 367, 371, 371, 372, 372, 393, 395, 395, 399, 399, 402], "X": [90, 109, 109, 118, 120, 120, 122, 123, 123, 130, 130, 136, 136, 136, 146, 147, 152, 153, 156, 156, 159, 162, 162, 162, 166, 166, 170, 175, 181, 181, 188, 190, 199, 199, 214, 222, 222, 226, 238, 239, 242, 249, 254, 254, 258, 263, 268, 268, 269, 269, 270, 270, 278, 287, 287, 293, 295, 295, 297, 298, 298, 303, 303, 305, 305, 309, 309, 313, 317, 340, 353, 353, 354, 354, 357, 358, 367, 372, 374, 376, 380, 391, 398, 398, 398, 398, 402]}, "dispersion_cm-1": {"(ζ, 0, 0)": {"ζ = 0": [0, 0, 0, 103, 103, 121, 121, 121, 130, 130, 130, 141, 141, 141, 152, 154, 154, 154, 156, 156, 156, 164, 164, 164, 181, 181, 181, 186, 186, 186, 206, 206, 206, 206, 206, 229, 229, 229, 236, 236, 236, 241, 241, 247, 255, 255, 255, 279, 282, 282, 282, 285, 285, 288, 288, 288, 291, 291, 291, 298, 298, 298, 302, 302, 302, 312, 315, 315, 315, 347, 347, 347, 350, 359, 359, 366, 366, 366, 376, 376, 380, 387, 387, 387, 400, 400, 400], "ζ = 1/2*": [62, 62, 89, 95, 111, 125, 125, 129, 129, 135, 135, 137, 137, 138, 145, 145, 146, 154, 155, 155, 158, 160, 165, 165, 171, 171, 177, 181, 185, 185, 199, 201, 201, 203, 210, 225, 225, 226, 237, 239, 241, 245, 247, 247, 258, 262, 262, 266, 279, 279, 279, 280, 285, 286, 287, 287, 290, 290, 294, 298, 298, 301, 301, 304, 304, 310, 313, 313, 315, 343, 350, 350, 357, 358, 360, 360, 364, 369, 373, 374, 379, 390, 393, 393, 400, 400, 402], "ζ = 1": [90, 109, 109, 118, 120, 120, 122, 123, 123, 130, 130, 136, 136, 136, 146, 147, 152, 153, 156, 156, 159, 162, 162, 162, 166, 166, 170, 175, 181, 181, 188, 190, 199, 199, 214, 222, 222, 226, 238, 239, 242, 249, 254, 254, 258, 263, 268, 268, 269, 269, 270, 270, 278, 287, 287, 293, 295, 295, 297, 298, 298, 303, 303, 305, 305, 309, 309, 313, 317, 340, 353, 353, 354, 354, 357, 358, 367, 372, 374, 376, 380, 391, 398, 398, 398, 398, 402]}, "(ζ, ζ, 0)": {"ζ = 0": [0, 0, 0, 103, 103, 121, 121, 121, 130, 130, 130, 141, 141, 141, 152, 154, 154, 154, 156, 156, 156, 164, 164, 164, 181, 181, 181, 186, 186, 186, 206, 206, 206, 206, 206, 229, 229, 229, 236, 236, 236, 241, 241, 247, 255, 255, 255, 279, 282, 282, 282, 285, 285, 288, 288, 288, 291, 291, 291, 298, 298, 298, 302, 302, 302, 312, 315, 315, 315, 347, 347, 347, 350, 359, 359, 366, 366, 366, 376, 376, 380, 387, 387, 387, 400, 400, 400], "ζ = 1/2*": [74, 86, 98, 107, 119, 125, 125, 129, 130, 132, 134, 135, 136, 138, 139, 142, 147, 152, 153, 157, 160, 162, 164, 165, 169, 171, 173, 177, 182, 187, 191, 192, 201, 211, 212, 221, 223, 225, 231, 242, 242, 246, 247, 250, 256, 261, 266, 268, 268, 276, 278, 282, 282, 285, 285, 289, 292, 292, 294, 298, 301, 303, 304, 305, 307, 309, 310, 311, 314, 346, 351, 353, 354, 355, 359, 363, 365, 371, 372, 373, 376, 393, 395, 395, 399, 400, 402], "ζ = 1": [90, 109, 109, 118, 120, 120, 122, 123, 123, 130, 130, 136, 136, 136, 146, 147, 152, 153, 156, 156, 159, 162, 162, 162, 166, 166, 170, 175, 181, 181, 188, 190, 199, 199, 214, 222, 222, 226, 238, 239, 242, 249, 254, 254, 258, 263, 268, 268, 269, 269, 270, 270, 278, 287, 287, 293, 295, 295, 297, 298, 298, 303, 303, 305, 305, 309, 309, 313, 317, 340, 353, 353, 354, 354, 357, 358, 367, 372, 374, 376, 380, 391, 398, 398, 398, 398, 402]}, "(ζ, ζ, ζ)": {"ζ = 0": [0, 0, 0, 103, 103, 121, 121, 121, 130, 130, 130, 141, 141, 141, 152, 154, 154, 154, 156, 156, 156, 164, 164, 164, 181, 181, 181, 186, 186, 186, 206, 206, 206, 206, 206, 229, 229, 229, 236, 236, 236, 241, 241, 247, 255, 255, 255, 279, 282, 282, 282, 285, 285, 288, 288, 288, 291, 291, 291, 298, 298, 298, 302, 302, 302, 312, 315, 315, 315, 347, 347, 347, 350, 359, 359, 366, 366, 366, 376, 376, 380, 387, 387, 387, 400, 400, 400], "ζ = 1/4*": [50, 50, 84, 102, 102, 126, 126, 126, 130, 131, 131, 137, 137, 142, 146, 146, 147, 151, 155, 155, 161, 165, 165, 165, 174, 174, 176, 181, 185, 185, 198, 202, 202, 209, 209, 223, 227, 227, 241, 241, 241, 241, 243, 243, 258, 258, 264, 272, 272, 278, 280, 283, 284, 285, 285, 292, 292, 294, 294, 295, 299, 299, 303, 303, 304, 312, 312, 312, 315, 347, 347, 351, 357, 359, 359, 364, 366, 366, 374, 375, 375, 390, 391, 391, 400, 400, 402], "ζ = 1/2": [89, 89, 91, 91, 122, 127, 127, 129, 129, 129, 129, 131, 142, 143, 144, 147, 148, 148, 157, 157, 161, 161, 166, 166, 166, 170, 172, 176, 177, 188, 188, 196, 196, 214, 214, 221, 225, 225, 225, 244, 244, 246, 246, 246, 259, 259, 266, 266, 270, 276, 277, 280, 282, 287, 287, 294, 294, 295, 295, 298, 300, 300, 305, 305, 305, 307, 307, 310, 312, 351, 351, 352, 352, 358, 358, 365, 367, 371, 371, 372, 372, 393, 395, 395, 399, 399, 402]}}, "density_of_states": {"bin_width_cm-1": 25, "percent_of_modes": [0, 0, 1, 2, 4, 12, 11, 7, 5, 7, 8, 12, 10, 2, 11, 7, 1]}, "mean_frequency_cm-1": 245, "mean_frequency_by_element_cm-1": {"Zr": 158, "Co": 195, "Al": 300}, "debye_temperature_of_the_mean_frequency_K": 471, "widest_gap_cm-1": 23, "branch_groups": [{"branches": 69, "range_cm-1": [0, 317], "kinetic_energy_percent": {"Al": 45, "Co": 29, "Zr": 25}}, {"branches": 12, "range_cm-1": [340, 380], "kinetic_energy_percent": {"Al": 93}}, {"branches": 6, "range_cm-1": [387, 402], "kinetic_energy_percent": {"Al": 94}}], "zero_point_energy_meV_per_atom": 45.6, "vibrational_free_energy_meV_per_atom": {"50 K": 46, "100 K": 44, "200 K": 33, "298 K": 12, "600 K": -92, "1000 K": -288}, "vibrational_entropy_J_per_K_mol_atoms": {"50 K": 1.0, "100 K": 5.5, "200 K": 16.0, "298 K": 24.3, "600 K": 40.5, "1000 K": 53.0}, "isochoric_heat_capacity_J_per_K_mol_atoms": {"50 K": 3.1, "100 K": 10.6, "200 K": 19.1, "298 K": 22.0, "600 K": 24.1, "1000 K": 24.7}, "isochoric_specific_heat_at_298_K_J_per_g_K": 0.458, "mean_on_site_force_constant_N_per_m": {"Zr": 154, "Co": 144, "Al": 151}, "rms_displacement_along_one_axis_at_298_K_Å": {"Zr": 0.067, "Co": 0.068, "Al": 0.069}, "rms_displacement_along_one_axis_at_0_K_Å": {"Zr": 0.036, "Co": 0.04, "Al": 0.048}}, "ground_state": {"method": "r²SCAN", "program": "dft", "energy_above_hull_meV_per_atom": 4, "magnetic_order": "ferrimagnetic"}, "notes_on_the_results": {"notes": ["The zone's boundary is listed only where a wave doubles the cell. The softest mode there has 49% of its kinetic energy on Zr, 28% on Co and 23% on Al, and moves the atoms mostly across the wavevector. Co moves furthest."]}, "run_times": {"this_property": ["r²SCAN single point, 28 runs (spin-polarised): from 69 s (29 atoms, 6×6×6 k-mesh) to 8.3 min (58 atoms, 108 k-points) on 16 vCPUs, summing to 2.5 h.", "phonopy, phonon spectrum and thermal properties from given force constants (29 atoms): 2 s on 4 vCPUs (AMD EPYC).", "phonopy, phonon density of states from given force constants (29 atoms): 2 s on 4 vCPUs (AMD EPYC).", "phonopy, phonon dispersion from given force constants (29 atoms): 2 s on 4 vCPUs (AMD EPYC).", "Together these used 39 vCPU-hours."]}}